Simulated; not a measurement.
{"formula": "Ba4CoTi2O10", "space_group": "Cmce", "property": "effective masses", "method": {"name": "r²SCAN+U without spin–orbit coupling or phonons, as the bare bands' conductivity masses, averaged over each edge's carriers at 300 K", "program": "The DFT code and BoltzTraP2 26.3.1"}, "notes": ["A carrier's mass is the harmonic mean over directions.", "The distance to the next band is the least at one k-point, among the states within 0.1 eV of the edge.", "A density-of-states mass is that of one band with both spins which would hold as many carriers.", "The moments are held in their order, which a real crystal may have lost at 300 K. Another order, even of nearly the same energy, can halve or double a heavy mass.", "Values are capped at 50 mₑ. A heavier mass is only rough, and the interpolation's noise can make it far too light.", "These masses can depend strongly on the U, and with the same U two codes differed by a quarter in one of our tests. Real carriers in such a crystal may hop as small polarons, which are left out.", "Coordinates of k are in the reciprocal axes of the conventional cell.", "The remaining notes are on the crystal's structure and ground state.", "In our tests on oxides, the gap in r²SCAN with a U missed measured ones by 0.5 eV on average, and was about as often too wide as too narrow.", "r²SCAN+U can choose the wrong magnetic order, or give one to a crystal that really has none."], "caution": "Some of these results are doubtful; see the notes after them.", "structure": {"cell": {"a": 5.768, "b": 13.309, "c": 12.911}, "sites": [["Ba", "8f", 0, 0.0343, 0.362], ["Ba", "8f", 0, 0.2373, 0.0996], ["Co", "4a", 0, 0, 0], ["Ti", "8f", 0, 0.1309, 0.8477], ["O", "8e", 0.25, 0.3798, 0.25], ["O", "8f", 0, 0.0352, 0.1413], ["O", "8f", 0, 0.2342, 0.3621], ["O", "16g", 0.2207, 0.1011, 0.9654]], "relaxed_in": "r²SCAN+U (U = 2.3 eV on Co and 1.4 eV on Ti)", "starting_structure": "a guess, made by putting other elements into another crystal's structure, and relaxing or resizing it with learned potentials"}, "values": {"electron_mass_mₑ": 22, "electron_masses_by_direction_mₑ": {"along a": 7.6, "along c": "over 50", "along b": "over 50"}, "electron_density_of_states_mass_mₑ": 12, "effective_density_of_conduction_states_at_300_K_per_cm3": 1.1e+21, "conduction_bottom_at": "near k = (0.5, 0, 0)", "distance_to_the_next_conduction_band_of_its_spin_eV": 0.0, "distance_to_the_conduction_bottom_of_the_other_spin_eV": 0.31, "hole_mass_mₑ": 11, "hole_masses_by_direction_mₑ": {"along b": 7.2, "along a": 13, "along c": 18}, "hole_density_of_states_mass_mₑ": 6.9, "effective_density_of_valence_states_at_300_K_per_cm3": 4.5e+20, "valence_top_at": "Γ", "distance_to_the_next_valence_band_of_its_spin_eV": 0.0, "distance_to_the_valence_top_of_the_other_spin_eV": 0.13}, "ground_state": {"method": "r²SCAN+U", "program": "dft", "energy_above_hull_meV_per_atom": 0, "magnetic_order": "ferromagnetic", "kind_of_order_is_decided_in_this_method": false}, "notes_on_the_results": {"notes": ["Electrons, whose edge lies at a point near k = (0.5, 0, 0): 7.62 mₑ along a, 290 along c and 300 along b, with a harmonic mean of 21.7. Their density-of-states mass, that of one band with both spins which would hold as many carriers as all their valleys do, is 12.2 mₑ. At the edge's own wavevector, the next band of its spin lies 0.01 eV higher. Among the states within 0.1 eV of the edge, that vertical distance falls to zero. The other spin's edge lies about 0.31 eV higher.", "HSE06 puts the valence top at zone-boundary point k = (0, 1, 0.5), so the holes' masses may differ from these.", "The remaining notes are on the crystal's structure and ground state.", "The magnetic order is undecided, since the lowest states are too close to rank with confidence.", "The gap depends on the order: in r²SCAN+U and on the same k-points, another state, with opposed spins and no net moment, has a gap that is 0.07 eV wider."], "on_the_method": {"known_error": "We have no test on magnets or on bands as narrow as its electrons' and holes', whose masses depend strongly on the functional and the U, and whose real carriers often hop as small polarons."}}, "run_times": {"this_property": ["r²SCAN+U single point with band energies, 7 runs (34 atoms, 96 k-points, spin-polarised): from 37 s (bands at 34 k-points) to 2.5 min (bands at 193 k-points) on 16 vCPUs (AMD EPYC), summing to 12 min.", "BoltzTraP2, band interpolation and Boltzmann transport (34 atoms, 29 bands, 256 irreducible k-points): 10 s on 4 vCPUs (AMD EPYC).", "Together these used 3.2 vCPU-hours."]}}